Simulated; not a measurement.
{"property": "migration barrier of a dopant or an impurity", "host": "CaF2", "host_structure": "fluorite-type", "guest": "Si", "defect": "interstitial Si", "charge": 0, "unpaired_electrons": 0, "choice_of_charge": "A rough first look in r²SCAN tried the charges +4, +2 and 0. This one was taken as the lowest of those over part of the gap. It needn't be the stable one at a given Fermi level.", "definition": "The highest point of the lowest path that was found on which the guest can travel without end in at least one direction, counted from the defect's lowest form (a form is a relaxed local minimum), at a fixed charge and spin. As for diffusion in equilibrium, the path needn't pass through that form, though a guest that starts there has to get out of it first. The guest may take a host atom's site while that atom stays beside it (within 3.3 Å for the lowest form, unless the path has a lower one, and about 4.7 Å on the way, or 0.3 Å more in the larger cell). It leaves out the energy to form the defect, and any trapping at others.", "method": "Plane-wave PAW DFT in our DFT code, on the host's r²SCAN lattice, with the supercell fixed and all atoms free. Forms were relaxed from many starts and joined by climbing-image elastic bands, in r²SCAN at 420 eV, in 81 sites with one mean-value k-point. The search then went on from its low forms and hops in 324 sites with the Γ point. In all it took 133 relaxations and 141 bands in r²SCAN. r²SCAN's barrier is from single points on the deciding structures, at 520 eV with one mean-value k-point. HSE06's adds to each of those the change from r²SCAN to HSE06 in the 81-site cell, where both relaxed the forms and the bands. HSE06 had no search of its own. The barrier has no spin polarisation. Single points at 420 eV, with the searches' k-points, then tested the lowest form and the highest saddle against r²SCAN's triplet and, if that lay under 2.5 eV above, against a start with opposite spins. Warnings about magnetism can come from those. There is no zero-point, thermal, spin–orbit or added dispersion term.", "known_errors": "Against measured barriers of interstitials, r²SCAN missed 13 in covalent semiconductors, mostly silicon, by 0.11 eV on average (at worst 0.75 too low); 5 of H, Li and He in TiO₂, SnO₂ and In₂O₃ by 0.42 eV on average (at worst 1.15 too low); and 10 loosely measured ones, most in nitrides, by 0.43 eV on average (at worst 1.15 too low). HSE06 did about as well. None was of a halogen or in HfO₂, ZrO₂ or Al₂O₃, and a measured barrier can include trapping or be along a harder direction. The search can miss a lower form or path. A second one, with other random starts and twice the effort, moved 3 of 97 barriers by over 0.1 eV. VASP, on the same structures, came within 0.02 eV of 18 r²SCAN barriers of closed-shell defects in hosts with a gap, on average, and 0.11 at worst.", "migration_barrier_eV": {"r2SCAN": 0.36, "HSE06": 0.43}, "r2SCAN_barrier_is_for_travel": "in all three dimensions", "directions": {"about": "These are r²SCAN's as relaxed, and those by extent count from form A. Directions and planes are in the conventional cell, and stand for their equivalents, which together may span more dimensions than one path does. All but the lowest had a lighter search, and so are upper bounds.", "r2SCAN_barriers_by_extent_of_travel_eV": {"in all three dimensions": 0.36}}, "path": {"about": "Structures and energies here are r²SCAN's as relaxed, before the final single points, and energies count from form A. A letter stands for all of a form's copies by symmetry, and a hop may be taken either way. Up to five of the lowest forms are listed, with those on the path. Other atoms than those named may lie well off their sites.", "forms": {"A": {"r2SCAN_energy_eV": 0.0, "is": "Si between the sites. Nearest to the guest are 2 F at 1.96 to 1.97 Å and 2 F at 2.35 to 2.36 Å."}, "B": {"r2SCAN_energy_eV": 0.11, "is": "Si between the sites, with a displaced F atom 1.7 Å from it. Nearest to the guest are 2 F at 1.72 to 1.82 Å."}, "C": {"r2SCAN_energy_eV": 0.17, "is": "Si between the sites, with a displaced F atom 1.7 Å from it. Nearest to the guest are 2 F at 1.70 to 1.86 Å."}, "D": {"r2SCAN_energy_eV": 0.18, "is": "Si between the sites. Nearest to the guest are 2 F at 1.82 to 1.89 Å."}}, "hops": [{"hop": 1, "between": ["A", "B"], "largest_moves": "F by 2.3 Å and Si by 1.3 Å", "r2SCAN_energies_along_it_eV": [0.0, 0.1, 0.27, 0.32, 0.34, 0.36, 0.33, 0.18, 0.11], "is_the_highest": true}, {"hop": 2, "between": ["B", "B"], "largest_moves": "F by 1.0 Å", "r2SCAN_energies_along_it_eV": [0.11, 0.16, 0.17, 0.16, 0.11]}, {"hop": 3, "between": ["B", "C"], "largest_moves": "Ca by 0.7 Å and Si by 0.5 Å", "r2SCAN_energies_along_it_eV": [0.11, 0.13, 0.16, 0.18, 0.17]}, {"hop": 4, "between": ["B", "C"], "largest_moves": "Si by 0.9 Å and Ca by 0.8 Å", "r2SCAN_energies_along_it_eV": [0.11, 0.16, 0.18, 0.2, 0.17]}], "a_sequence_of_hops_that_repeats": [1, 2, 3, 4, 1], "at_the_highest_saddle": "Nearest to the guest are 2 F at 1.76 to 1.81 Å."}, "other_spins_with_energies_over_this_lowest_form": [{"unpaired_electrons": 2, "lowest_form_eV": {"r2SCAN": 0.02, "HSE06": 0.19}, "top_of_its_path_eV": {"r2SCAN": 0.27, "HSE06": 0.35}}], "r2SCAN_as_relaxed_by_sites_in_the_supercell_eV": {"81": 0.46, "324": 0.36, "81, for the larger cell's form and saddle": 0.46}, "structures": {"about": "The cells are the host's r²SCAN ones. The atoms are those within 4.5 Å of the guest, in Å from it, as r²SCAN relaxed them. The saddle needn't lie beside the lowest form.", "space_group": "Fm-3m (225)", "conventional_cell_ang": [[5.439, 0.0, 0.0], [0.0, 5.439, 0.0], [0.0, 0.0, 5.439]], "supercell_ang": [[0.0, 0.0, 16.316], [16.316, 0.0, 0.0], [0.0, 16.316, 0.0]], "lowest_form": ["Si 0.00 0.00 0.00", "F 1.37 -0.08 -1.39", "F 1.39 -0.08 1.40", "F -1.70 -0.01 -1.63", "F -1.71 -0.01 1.64", "Ca -0.17 -2.68 0.01", "Ca 2.70 1.35 0.01", "Ca -0.16 1.30 -2.76", "Ca -0.16 1.29 2.76", "Ca -2.83 1.25 0.00", "F 1.32 2.64 -1.42", "F 1.32 2.64 1.43", "F -1.52 2.68 -1.41", "F -1.52 2.68 1.42", "F 1.36 -3.04 -1.49", "F 1.36 -3.05 1.50", "F -1.65 -3.06 -1.51", "F -1.65 -3.06 1.52", "Ca -0.11 3.85 0.00", "Ca 2.64 -1.53 -2.75", "Ca 2.64 -1.53 2.76", "F 3.98 -0.14 -1.36", "F 3.99 -0.14 1.37", "F 1.24 -0.16 -4.06", "F 1.24 -0.16 4.07", "Ca -2.90 -1.52 -2.77", "Ca -2.90 -1.52 2.78", "F -1.48 -0.16 -4.17", "F -1.48 -0.16 4.18", "F -4.27 -0.18 -1.35", "F -4.27 -0.18 1.36"], "highest_saddle": ["Si 0.00 0.00 0.00", "F 1.48 0.95 -0.08", "F 0.41 -0.50 -1.69", "Ca -1.26 2.25 -0.34", "Ca 1.95 -1.91 -0.28", "F -2.57 -0.35 1.25", "F 0.28 2.74 1.20", "F -2.46 -0.24 -1.77", "Ca -1.04 -1.66 2.39", "Ca 1.78 1.16 2.41", "F 0.32 2.65 -1.82", "F 0.44 -3.12 1.09", "F 3.14 -0.40 1.14", "F 0.41 -3.05 -1.66", "F 3.10 -0.37 -1.69", "Ca 1.72 1.12 -3.00", "F 0.35 -0.23 3.61", "Ca -1.09 -1.64 -3.06", "F -2.34 -3.01 1.03", "F -2.65 2.70 1.23", "Ca -3.72 -1.55 -0.31", "F -2.35 -2.97 -1.67", "F 3.11 2.52 1.10", "Ca 1.76 3.85 -0.29", "F -2.66 2.73 -1.89", "F 3.07 2.48 -1.68", "F 0.33 -0.23 -4.34", "Ca -0.99 -4.35 -0.30", "Ca 4.36 1.06 -0.29"]}, "warnings_in_any_run_including_those_set_aside": {"cutoff_below_recommended": "The cutoff of 420 eV is below the recommended 500 eV.", "neb_end_point": "The last end point is at least 0.056 eV higher than another geometry on the same side of the energy maximum, so the barrier from this end point is underestimated.", "changed_spin": "The magnetic moment of an atom or the cell changed by 0.2 Bohr magnetons between two SCF runs.", "lost_moment": "An atom or the cell lost its initial magnetic moment.", "neb_electronic_states": "The barrier may be based on energies from two different electronic states.", "barrier_in_doubt": "The path is highest at an end point, so it has no barrier, to the accuracy of force_tolerance."}, "run_times": ["a first look at one charge, with several r²SCAN relaxations side by side, in our DFT code (82 atoms): 289 s on 16 vCPUs (AMD EPYC).", "a stretch of the search, which is many r²SCAN relaxations and elastic bands, in our DFT code, 5 runs (82 to 325 atoms): 2,764 to 6,859 s each on 16 vCPUs (AMD EPYC).", "r²SCAN single point, in our DFT code, 6 runs (82 atoms): 12 to 20 s each on 16 vCPUs (AMD EPYC).", "r²SCAN single point, at the higher cutoff and on the finer mesh, in our DFT code, 10 runs (325 atoms): 125 to 370 s each on 16 vCPUs (AMD EPYC).", "relaxations in r²SCAN and then in HSE06, in our DFT code, 4 runs (82 atoms): 75 to 142 s each on 16 vCPUs (AMD EPYC).", "elastic bands in r²SCAN and then in HSE06, with their ends' relaxations, in our DFT code, 6 runs (82 atoms): 379 to 1,314 s each on 16 vCPUs (AMD EPYC).", "HSE06 single point, in our DFT code, 2 runs (82 atoms): 48 to 90 s each on 16 vCPUs (AMD EPYC).", "r²SCAN single points that test a closed shell against spin-polarised states, in our DFT code (325 atoms): 651 s on 16 vCPUs (AMD EPYC).", "r²SCAN and HSE06 single points that test a closed shell against spin-polarised states, in our DFT code, 2 runs (82 atoms): 315 to 377 s each on 16 vCPUs (AMD EPYC).", "a stretch of the search, which is many r²SCAN relaxations and elastic bands, in our DFT code, 3 runs (325 atoms): 3,000 to 7,290 s each on 32 vCPUs (AMD EPYC)."]}